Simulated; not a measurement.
{"formula": "KErMo2O8", "space_group": "Pbcn", "property": "refractive index and optical absorption", "method": {"name": "r²SCAN by independent particles, moved to HSE06's gap, without excitons, local fields, phonons or spin–orbit coupling", "program": "our DFT code", "known_error": "We have no test with 4f electrons held in the core, and in our tests on 54 other crystals with direct gaps over 1.2 eV, it missed the refractive index measured below the gap by 3% on average."}, "notes": ["The 4f electrons of Er are held in the core, so every transition from or to them is missing, and the real crystal can absorb light below these onsets.", "The onsets share the error of HSE06's gap. In our tests on 35 oxides of early transition metals to which it gave over 4 eV, HSE06's gap was always wider than the measured one, mostly an edge of absorption, by 1.0 eV on average.", "The remaining notes are on the crystal's structure and ground state.", "Er is calculated as trivalent, with its 4f electrons held in the core, so their moment and levels are left out. Its PAW file is pslibrary's, regenerated with an added f projector that was set by agreement with VASP.", "The gap in r²SCAN is usually too narrow, but the 4f levels that are left out, above all Pr's and Tb's, can really lie inside a wide gap, and make the real one narrower still."], "structure": {"cell": {"a": 5.038, "b": 18.55, "c": 7.86}, "sites": [["K", "4c", 0, 0.2252, 0.25], ["Er", "4c", 0, 0.9963, 0.25], ["Mo", "8d", 0.0209, 0.4002, 0.5094], ["O", "8d", 0.1055, 0.3139, 0.985], ["O", "8d", 0.2343, 0.4038, 0.3312], ["O", "8d", 0.2421, 0.4076, 0.6862], ["O", "8d", 0.2477, 0.034, 0.5031]], "relaxed_in": "r²SCAN", "starting_structure": "a measured one from the Crystallography Open Database"}, "values": {"refractive_index_at_long_wavelengths": 1.95, "electronic_permittivity": 3.79, "refractive_index_at_589_nm": 1.99, "refractive_index_at_589_nm_by_polarisation": {"along a": 2.0, "along b": 2.0, "along c": 1.98}, "birefringence_at_long_wavelengths": 0.018, "birefringence_at_589_nm": 0.016, "abbe_number": 29, "onset_of_direct_absorption_at_1_per_μm_eV": 5.21, "onset_above_band_gap_eV": 0.23, "onset_of_direct_absorption_at_10_per_μm_eV": 5.45, "direct_absorption_at_589_nm_per_μm": 0, "efficiency_of_an_ideal_solar_cell_0.5_μm_thick_by_direct_absorption_percent": 0.0}, "measured": ["Measured: refractive index 1.877 (at 589 nm)."], "ground_state": {"method": "r²SCAN", "program": "our DFT code", "energy_above_hull_meV_per_atom": 0, "magnetic_order_without_4f_moments": "none"}, "notes_on_the_results": {"notes": ["Every transition is moved up by 1.07 eV, which makes the least direct gap 4.98 eV, as in HSE06. That is also its band gap.", "The transition across r²SCAN's least direct gap, at Γ, is forbidden or nearly so: its Kane energy 2|p|²/m is under 0.01 eV. The first transition at that point whose mean Kane energy is 1 eV or more lies 0.52 eV higher.", "Some polarisation reaches 1 per μm at 5.15 eV, and at 5.30 eV all of them do, a spread of 0.15 eV. By axis, it is first reached at 5.15 eV along a, 5.30 eV along b and 5.26 eV along c.", "Up to 12 eV, the mean ε₂, smoothed by 0.1 eV, has peaks of 6.7 at 6.1 eV and 5.9 at 9.3 eV."]}, "run_times": {"this_property": ["Our DFT code, HSE06 single point with band energies (48 atoms, 8 k-points, bands at 5 k-points): 2.6 min on 32 vCPUs (AMD EPYC).", "Our DFT code, r²SCAN single point with independent-particle optics (48 atoms, 24 k-points, 12-point k-mesh for the optics, 404 bands, k·p interpolation between the k-points): 80 s on 16 vCPUs (AMD EPYC).", "Our DFT code, r²SCAN single point with independent-particle optics (48 atoms, 24 k-points, 1 k-point for the optics, 146 empty bands): 39 s on 16 vCPUs (AMD EPYC).", "Together these used 1.9 vCPU-hours."]}}